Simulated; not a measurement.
{"formula": "Pd3Se2S", "space_group": "P4_2/mbc", "property": "effective masses", "method": {"name": "r²SCAN without spin–orbit coupling or phonons, as the bare bands' conductivity masses, averaged over each edge's carriers at 300 K", "program": "The DFT code and BoltzTraP2 26.3.1"}, "notes": ["A carrier's mass is the harmonic mean over directions.", "The distance to the next band is the least at one k-point, among the states within 0.1 eV of the edge.", "Spin–orbit coupling splits a degenerate valence top, and can make the holes' density-of-states mass lighter.", "Coordinates of k are in the reciprocal axes of the conventional cell."], "caution": "Some of these results are doubtful; see the notes after them.", "values": {"electron_mass_mₑ": 0.32, "electron_masses_by_direction_mₑ": {"in the ab plane": 0.32, "along c": 0.31}, "electron_density_of_states_mass_mₑ": 0.51, "effective_density_of_conduction_states_at_300_K_per_cm3": 9.1e+18, "conduction_bottom_at": "near k = (0.01, 0.01, 0.35)", "distance_to_the_next_conduction_band_eV": 0.0, "hole_mass_mₑ": 3.3, "hole_masses_by_direction_mₑ": {"in the ab plane": 4.1, "along c": 2.5}, "hole_density_of_states_mass_mₑ": 5.9, "effective_density_of_valence_states_at_300_K_per_cm3": 3.6e+20, "valence_top_at": "Z", "distance_to_the_next_valence_band_eV": 0.0}, "structure": {"cell": {"a": 11.483, "c": 6.978}, "sites": [["Pd", "8g", 0.1087, 0.6087, 0.25], ["Pd", "8h", 0.0442, 0.1312, 0], ["Pd", "8h", 0.2223, 0.3605, 0], ["Se", "16i", 0.114, 0.8221, 0.2231], ["S", "8g", 0.4051, 0.9051, 0.25]], "relaxed_in": "r²SCAN", "starting_structure": "a calculated one from the Materials Project"}, "ground_state": {"method": "r²SCAN", "program": "dft", "energy_above_hull_meV_per_atom": 0, "magnetic_order": "none"}, "notes_on_the_results": {"notes": ["Two bands meet at the valence top, to within 5 meV.", "The gap of these bands, 0.49 eV, is well under HSE06's with spin–orbit coupling, 1.10, so their edges may be other states than the real ones, or have other shapes.", "The remaining notes are on the crystal's structure and ground state.", "In r²SCAN, a gap as narrow as this crystal's is often half the real one, or less."], "on_the_method": {"known_error": "We have no test on bands as narrow as its holes', whose masses depend strongly on the functional, and whose real carriers often hop as small polarons."}}, "run_times": {"this_property": ["r²SCAN single point with band energies, 9 runs (48 atoms, 24 k-points): from 17 s (bands at 1 k-point) to 6.3 min (bands at 238 k-points) on 16 vCPUs (Intel Xeon), summing to 34 min.", "BoltzTraP2, band interpolation and Boltzmann transport (48 atoms, 20 bands, 547 irreducible k-points): 10 s on 4 vCPUs (AMD EPYC).", "Together these used 9.1 vCPU-hours."]}}